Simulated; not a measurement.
{"formula": "Ba2Mg3AlSn4", "space_group": "P-4m2", "property": "relaxed structure and formation energy", "method": {"name": "r²SCAN", "program": "dft", "known_error": "On alloys and other crystals with few anions or none in our tests, it missed measured formation enthalpies by 0.05 eV per atom and volumes by 1.5% on average. Its competing phases and elements may have used any of our builds. Put on one zero, their energies agreed within 0.13 meV per atom in nine of ten, but about one magnetic run in fifty ended in another state."}, "notes": ["A learned potential took the relaxation's first steps, and DFT finished it. No distortion of lower symmetry was looked for, except any that an order of spins or orbitals brings, so the crystal may be unstable against one.", "The values with spin–orbit coupling rest on a further run, with no atom moved. All the others leave it out.", "The hull is built from a list of measured and predicted phases of these elements, in the same method. Most of those were relaxed by a learned potential and then loosely by DFT, which in a few left the potential's cell as it was.", "The states at the Fermi level are averaged over about 0.1 eV.", "A label such as Mg1 counts that element's sites, in the structure's order.", "The formation energy is relative to bcc Ba, hcp Mg, fcc Al and grey Sn.", "Our list of phases has no other structure of this formula, so none was compared.", "r²SCAN puts grey tin, the reference for Sn, about 0.1 eV per atom too far below white tin, the metal (against the real difference in Mehl et al., arXiv:2010.07168). So a metal's formation energy can be about 0.1 eV too high for each Sn atom, as our fit to measured intermetallics also finds, with a wide scatter. That changes its energy above the hull only where elemental Sn is a competing phase."], "structure": {"cell": {"a": 4.942, "c": 11.765}, "sites": [["Ba", "2g", 0, 0.5, 0.253], ["Mg", "1a", 0, 0, 0], ["Mg", "2g", 0, 0.5, 0.6297], ["Al", "1b", 0.5, 0.5, 0], ["Sn", "1c", 0.5, 0.5, 0.5], ["Sn", "1d", 0, 0, 0.5], ["Sn", "2g", 0, 0.5, 0.8709]], "relaxed_in": "r²SCAN", "before_relaxation": {"source": "a calculated one from the Alexandria database", "space_group": "P-4m2", "cell": {"a": 4.95, "c": 11.902}, "sites": [["Ba", "2g", 0, 0.5, 0.2489], ["Mg", "1a", 0, 0, 0], ["Mg", "2g", 0, 0.5, 0.6333], ["Al", "1b", 0.5, 0.5, 0], ["Sn", "1c", 0.5, 0.5, 0.5], ["Sn", "1d", 0, 0, 0.5], ["Sn", "2g", 0, 0.5, 0.8719]]}}, "values": {"formation_energy_eV_per_atom": -0.501, "energy_above_hull_meV_per_atom": 37, "cohesive_energy_eV_per_atom": 3.09, "band_gap_eV": 0.0, "states_at_fermi_level_per_eV_per_atom": 0.19, "unenhanced_sommerfeld_coefficient_mJ_per_K2_per_mol_of_atoms": 0.45, "density_g_per_cm3": 4.91, "volume_Å3_per_atom": 28.74, "magnetic_order": "none", "formation_energy_with_spin_orbit_eV_per_atom": -0.503, "band_gap_with_spin_orbit_eV": 0.0, "states_at_fermi_level_with_spin_orbit_per_eV_per_atom": 0.19, "dimensions_of_bonding": 3, "is_polar": false, "nearest_neighbours_Å": {"Mg–Sn": 2.84, "Al–Sn": 2.9, "Ba–Mg": 3.76}, "neighbours": {"Ba": "6 Mg (4 at 3.76 and 2 at 3.87 Å), 8 Sn (4 at 3.79 and 4 at 3.81 Å) and 2 Al at 3.87 Å [1 more Sn at 4.49 Å]", "Mg1": "4 Sn at 2.90 Å, 4 Al at 3.49 Å and 4 Ba at 3.87 Å", "Mg2": "5 Sn (1 at 2.84 and 4 at 2.90 Å) and 4 Ba at 3.76 Å", "Al": "4 Sn at 2.90 Å, 4 Mg at 3.49 Å and 4 Ba at 3.87 Å", "Sn1 and Sn2": "4 Mg at 2.90 Å, 4 Sn at 3.49 Å and 4 Ba at 3.81 Å [distorted cuboctahedron]", "Sn3": "3 Mg (1 at 2.84 and 2 at 2.90 Å), 2 Al at 2.90 Å and 4 Ba at 3.79 Å [1 more Ba at 4.49 Å]"}, "lowest_mixture_of_other_formulas": [{"formula": "BaMg2Sn2", "space_group": "P4/nmm", "share_of_atoms": 0.75, "formation_energy_eV_per_atom": -0.578, "structure_is_from": "the Materials Project"}, {"formula": "BaSn2", "space_group": "P-3m1", "share_of_atoms": 0.15, "formation_energy_eV_per_atom": -0.696, "structure_is_from": "the Materials Project"}, {"formula": "Al", "share_of_atoms": 0.1}], "energy_above_that_mixture_meV_per_atom": 37}, "notes_on_the_results": {"notes": ["No moments survive from a start with parallel spins."]}, "run_times": {"relaxation_and_ground_state": ["The learned potential PET-MAD, first guess at the structure, which DFT may not use (10 atoms): 12 s on 4 vCPUs (Intel Xeon).", "r²SCAN single point, 4 runs (10 atoms): from 10 s (100 k-points, light settings) to 31 s (32 k-points, spin-polarised) on 4 vCPUs (AMD EPYC), summing to 82 s.", "r²SCAN relaxation (10 atoms, 128 k-points, 4 steps): 12 s on 16 vCPUs (AMD EPYC).", "r²SCAN single point with band energies (10 atoms, 192 k-points, bands at 102 k-points): 16 s on 16 vCPUs (AMD EPYC).", "r²SCAN single point with density of states (10 atoms, 72 k-points, 576-point k-mesh for the density of states): 37 s on 4 vCPUs (AMD EPYC).", "r²SCAN+SOC single point with density of states (10 atoms, 72 k-points, 576-point k-mesh for the density of states): 30 s on 16 vCPUs (AMD EPYC).", "Together these used 24 vCPU-minutes."]}}